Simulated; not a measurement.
{"film": "amorphous In–Ga oxide (In:Ga = 3:1)", "defect": "an added O₂ molecule", "method": "Plane-wave PAW DFT in our DFT code, at the one k-point (¼, ¼, ¼) and at the film's own fixed lattice. r²SCAN found the structures, with the middle of a smooth cutoff at 330 eV in the searches and then at 540 eV. HSE06, DD-PBE0 and HISS are single points at those structures, at 510 eV. DD-PBE0 has 1/ε∞ = 0.255 of exact exchange, by the film's calculated ε∞, and HISS is a double range-separated hybrid. An even number of electrons was relaxed without spin, and then tested for a lower magnetic state in r²SCAN, but not in the hybrids. \"HSE06, relaxed\" is no single point, but has each structure converged again in HSE06. At each charge DFT relaxed starting structures about the site. Where a first round of those gave a form of the wanted sort, with an even number of electrons, a learned potential proposed more. The lowest form of that sort was taken, which needn't be the lowest in the cell. Where hops were searched, it then settled, step by step, into any lower minimum that it reaches with its charge kept, either over less than 0.2 eV or, if that minimum is no hop away, by a way no higher than its lowest hop. The film wasn't annealed about it. The two added O stay bonded: as a molecule at 0, a superoxide at −1 and a peroxide at −2. Unlike other even forms, the molecule was relaxed with spin, as a triplet, and has to keep at least 1.4 of its spin of 2 on its own atoms. Two separate added O may lie lower, and so may the charge −4, as two oxide ions. The first starts lay within about 3.5 Å of the chosen O, and were followed wherever they relaxed to. No dispersion correction was added, which would lower a molecule's energy in the film. Its turning and rattling are treated as harmonic vibrations, which is crude in a wide void. A formation energy has the Fermi level at the same method's conduction edge, counts O from ½O₂ at rest, and has Kumagai and Oba's correction for a charge's images. A level (q/q′) is the Fermi level at which those charges' lowest forms tie. Unless they say otherwise, levels are counted from the same method's conduction edge in the perfect cell, with its atoms at rest, so a positive one is in the band. The valence edge is that cell's highest filled level, and a level under it means that the holes would rather be in the band. Two charges' forms may lie at different places, and what is calculated from both then includes the energy of that move. A site that has no such form, as one that traps nothing, has no value. Two sites that lead to one form count once. Each quantity is over the sites that have it in all the methods shown, if there are at least four, and a method that lacks over a fifth of its sites isn't shown. Any groups are by the metals about the defect's anion, or for a level or a filling about the O that was taken out.", "film's_making": "The film is modelled by 8 cubic, periodic and stoichiometric cells of 180 atoms, with no surface and no hydrogen of their own. A learned potential cooled each from a melt, at 10 K/ps from 1,900 to 700 K, at no pressure. r²SCAN relaxed the cells to zero pressure, though a cube keeps a shear stress of about 1 GPa, and aged them: it put a vacancy (neutral, and +2) or a proton at each O, or a hydride beside each metal atom, relaxed, undid that and relaxed again, and kept any form that was over 0.04 eV lower with no O–O or metal–metal bond. A wider search can still find lower ones. A sputtered or ALD film isn't made so, and its structure may differ.", "known_errors": {"levels": "At 30 sites of ten such defects in three compositions, r²SCAN's search was repeated with up to twice the starts and other random shakes. Of their 55 forms, 51 kept their energy within 0.05 eV. The other four differed by 0.3 to 0.5 eV (20 to 35% of r²SCAN's mean gap), two each way, so a search can miss a lower form. In cells four times as large, relaxed again in r²SCAN at the lower cutoff and with no new search, 55 formation energies moved by 0.13 eV, and 39 levels by 0.12 (root mean squares; both about 9% of that gap). Those of charged added O, of two holes and of two trapped electrons moved by up to 0.5. At the same structures, 16 r²SCAN levels differed in VASP by 0.04 eV, and 47 formation energies by 0.08 (root mean squares; 3 and 6% of that gap). From each method's conduction edge, 27 two-electron levels of added O, and of N, F or Cl in an O's place, lay on average 0.60 eV higher in r²SCAN than in the RPA with G₀W₀'s edge, and 0.42 higher in HSE06 (20 and 14% of G₀W₀'s gap). DD-PBE0's and HISS's differed from the RPA's by 2 and 4% of it (root mean squares)."}, "lab_check": {"levels": "No energy or level of this defect in an amorphous film was compared with a measurement, so those and their trends with composition are unchecked. We found no sound measured energy of a peroxide of In, Ga or Zn. In crystals, the enthalpies of making Li₂O₂, SrO₂ and BaO₂ from their metals' oxides and O₂ were compared with measured ones, at 298 K and with r²SCAN's harmonic modes. HSE06's were too high by 0.29 eV for each added O (a root mean square; 49% of their size), which misses our bar of 0.2 eV, DD-PBE0's by 49%, HISS's by 41% and r²SCAN's by 27%. HSE06's changes between metals were off by 17% of the measured changes, within our bar of 50%. HSE06's gap of amorphous InGaZnO₄ is 21% under measured ones, and DD-PBE0's and HISS's are 8 to 9% over."}, "density_g/cm³": 6.51, "sites": "8 in 8 cells, each an O that was chosen beside its cell's widest void", "of_which_had_their_hops_searched,_and_so_could_settle_lower": 8, "mean_gap_eV": {"r²SCAN": 1.3, "HSE06": 2.27, "DD-PBE0": 3.01, "HISS": 3.22, "HSE06, relaxed": 2.33}, "sites_with_a_form_from_r²SCAN's_search,_by_charge": {"0": 8, "−1": 8, "−2": 8}, "sites_with_both_even_charges,_by_the_stablest_at_the_conduction_edge": {"r²SCAN": {"−2": 6, "−1": 2}, "HSE06": {"−2": 7, "−1": 1}, "DD-PBE0": {"−2": 8}, "HISS": {"−2": 8}, "HSE06, relaxed": {"−2": 5, "−1": 1}}, "the level (0/−2) from the conduction edge, in eV": {"sites": 8, "mean": {"r²SCAN": -0.21, "HSE06": -0.4, "DD-PBE0": -0.72, "HISS": -0.9}, "standard_deviation": {"r²SCAN": 0.2, "HSE06": 0.22, "DD-PBE0": 0.23, "HISS": 0.26}, "least": {"r²SCAN": -0.53, "HSE06": -0.81, "DD-PBE0": -1.15, "HISS": -1.4}, "most": {"r²SCAN": 0.07, "HSE06": -0.1, "DD-PBE0": -0.42, "HISS": -0.56}}, "the level (0/−1) from the conduction edge, in eV": {"sites": 7, "mean": {"r²SCAN": -0.34, "HSE06": -0.58, "DD-PBE0": -0.91, "HISS": -1.15, "HSE06, relaxed": -0.6}, "standard_deviation": {"r²SCAN": 0.27, "HSE06": 0.39, "DD-PBE0": 0.4, "HISS": 0.53, "HSE06, relaxed": 0.36}, "least": {"r²SCAN": -0.84, "HSE06": -1.34, "DD-PBE0": -1.7, "HISS": -2.21, "HSE06, relaxed": -1.3}, "most": {"r²SCAN": -0.05, "HSE06": -0.14, "DD-PBE0": -0.47, "HISS": -0.56, "HSE06, relaxed": -0.21}}, "the level (−1/−2) from the conduction edge, in eV": {"sites": 7, "mean": {"r²SCAN": -0.08, "HSE06": -0.23, "DD-PBE0": -0.55, "HISS": -0.69, "HSE06, relaxed": -0.26}, "standard_deviation": {"r²SCAN": 0.19, "HSE06": 0.2, "DD-PBE0": 0.2, "HISS": 0.22, "HSE06, relaxed": 0.2}, "least": {"r²SCAN": -0.4, "HSE06": -0.51, "DD-PBE0": -0.84, "HISS": -0.95, "HSE06, relaxed": -0.55}, "most": {"r²SCAN": 0.19, "HSE06": 0.07, "DD-PBE0": -0.24, "HISS": -0.33, "HSE06, relaxed": 0.04}}, "the correlation energy U, which is the second electron's level less the first's, in eV": {"sites": 8, "mean": {"r²SCAN": 0.21, "HSE06": 0.32, "DD-PBE0": 0.33, "HISS": 0.44}, "standard_deviation": {"r²SCAN": 0.22, "HSE06": 0.38, "DD-PBE0": 0.39, "HISS": 0.56}, "least": {"r²SCAN": -0.08, "HSE06": -0.27, "DD-PBE0": -0.26, "HISS": -0.36}, "most": {"r²SCAN": 0.61, "HSE06": 1.06, "DD-PBE0": 1.1, "HISS": 1.63}}, "the formation energy at charge 0, in eV": {"sites": 7, "mean": {"r²SCAN": 1.02, "HSE06": 1.51, "DD-PBE0": 1.49, "HISS": 1.43, "HSE06, relaxed": 1.47}, "standard_deviation": {"r²SCAN": 0.22, "HSE06": 0.24, "DD-PBE0": 0.24, "HISS": 0.24, "HSE06, relaxed": 0.23}, "least": {"r²SCAN": 0.7, "HSE06": 1.19, "DD-PBE0": 1.18, "HISS": 1.12, "HSE06, relaxed": 1.18}, "most": {"r²SCAN": 1.23, "HSE06": 1.73, "DD-PBE0": 1.71, "HISS": 1.7, "HSE06, relaxed": 1.71}}, "the formation energy at charge −1, in eV": {"sites": 8, "mean": {"r²SCAN": 0.69, "HSE06": 0.94, "DD-PBE0": 0.59, "HISS": 0.31, "HSE06, relaxed": 0.89}, "standard_deviation": {"r²SCAN": 0.25, "HSE06": 0.31, "DD-PBE0": 0.31, "HISS": 0.4, "HSE06, relaxed": 0.3}, "least": {"r²SCAN": 0.23, "HSE06": 0.36, "DD-PBE0": 0.0, "HISS": -0.51, "HSE06, relaxed": 0.31}, "most": {"r²SCAN": 0.99, "HSE06": 1.23, "DD-PBE0": 0.88, "HISS": 0.65, "HSE06, relaxed": 1.17}}, "the formation energy at charge −2, in eV": {"sites": 7, "mean": {"r²SCAN": 0.68, "HSE06": 0.8, "DD-PBE0": 0.13, "HISS": -0.26, "HSE06, relaxed": 0.71}, "standard_deviation": {"r²SCAN": 0.19, "HSE06": 0.24, "DD-PBE0": 0.24, "HISS": 0.3, "HSE06, relaxed": 0.24}, "least": {"r²SCAN": 0.34, "HSE06": 0.45, "DD-PBE0": -0.22, "HISS": -0.64, "HSE06, relaxed": 0.37}, "most": {"r²SCAN": 0.87, "HSE06": 1.04, "DD-PBE0": 0.37, "HISS": 0.08, "HSE06, relaxed": 0.96}}}